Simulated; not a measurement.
{"formula": "Na2HfSnS4", "space_group": "P2/m", "property": "Mössbauer parameters", "of": {"nucleus": "119Sn"}, "method": {"name": "r²SCAN", "program": "dft", "known_error": "In our tests its isomer shifts missed 27 measured ones by 0.12 mm/s on average, and its splittings were typically a quarter off, and too large for tin(II)."}, "notes": ["The parameters are for atoms at rest. Velocities are for the γ ray of 23.87 keV. The splitting has the sign of eQVzz, for the excited level's tabulated quadrupole moment Q of −132 mb (Stone, IAEA, INDC(NDS)-0833, 2021).", "The isomer shift is against CaSnO₃ or SnO₂, from the density at the nucleus by a straight line that is fitted to the measured shifts of 27 sites. How well it ranks similar crystals hasn't been tested.", "Spin–orbit coupling is left out, which can move the gradients at and beside Hf and Sn. In our tests it moved some heavy elements' by next to nothing, and Bi's in Bi₂Se₃ by over half."], "caution": "The crystal's structure or ground state is in some doubt; see the notes after the results.", "structure": {"cell": {"a": 6.864, "b": 3.852, "c": 6.992, "beta": 108.36}, "sites": [["Na", "1a", 0, 0, 0], ["Na", "1f", 0, 0.5, 0.5], ["Hf", "1e", 0.5, 0.5, 0], ["Sn", "1g", 0.5, 0, 0.5], ["S", "2m", 0.2825, 0, 0.7817], ["S", "2n", 0.2747, 0.5, 0.2259]], "relaxed_in": "r²SCAN", "starting_structure": "a calculated one from the Alexandria database"}, "values": {"sites": {"Sn": {"isomer_shift_mm_per_s": 3.88, "quadrupole_splitting_mm_per_s": -0.25, "Vzz_1e21_V_per_m2": 3.03, "asymmetry": 0.18, "Vzz_axis": "at 89° to its shortest bond (to S)"}}}, "ground_state": {"method": "r²SCAN", "program": "dft", "energy_above_hull_meV_per_atom": 65, "magnetic_order": "none"}, "notes_on_the_results": {"notes": ["By Löwdin's projections, Sn's valence shell holds 1.88 s and 1.65 p electrons, of which the p orbital along the axis of Vzz holds 0.54 electrons, and the two across it 0.55 each on average. These counts move charge from anions to cations, so they compare only between sites with like neighbours, and to about 0.03 electron. In our tests an imbalance of under 0.2 electron followed the gradient poorly. In a few test crystals an s electron was worth about +3.6 mm/s of shift, and a p electron −0.4.", "The remaining notes are on the crystal's structure and ground state.", "In r²SCAN, a gap as narrow as this crystal's is often half the real one, or less."]}, "run_times": {"this_property": ["r²SCAN single point with electric field gradients (8 atoms, 490 k-points): 10 s on 16 vCPUs (Intel Xeon).", "r²SCAN single point (8 atoms, 490 k-points): 6 s on 16 vCPUs (AMD EPYC).", "Together these used 4.3 vCPU-minutes."]}}